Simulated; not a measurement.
{"formula": "Ni2ZrSb", "space_group": "P6_3/mmc", "property": "optical response and colour of a metal", "method": {"name": "r²SCAN", "program": "dft", "known_error": "In our tests on 21 metals, its reflectance near 633 nm missed the measured one by 4 percentage points in the median, but by 19 to 28 in copper, TiN and AuAl₂, and in an earlier test by 38 in VN."}, "notes": ["The spectrum is that of independent particles, without local fields or spin–orbit coupling. The free electrons' damping isn't calculated, but taken as 0.1 eV. The transitions between bands are smeared by 0.1 eV, and their lifetimes, which would smooth peaks and dips, are left out.", "A reflectance is a flat surface's at normal incidence, and the colour is that of its mirror reflection in daylight. They and ε are means over polarisations. The film is free-standing and has that mean ε, and the sunlight is AM1.5G. The sphere is far smaller than the wavelength, and a value for a range is a mean over photon energy. The dip is the lowest clear local minimum from 390 to 750 nm, and its place is only rough.", "The lowest plasmon is taken as the first energy at which ε₁ rises through zero with an ε₂ under 2, or under 5 if that zero is sharp. The strongest peak of energy loss can lie far higher. Over 8 eV ε₁ often grazes zero, so the plasmon can be many eV wide, and another zero could have counted. Its energy hasn't been tested against measurement."], "structure": {"cell": {"a": 4.195, "c": 8.294}, "sites": [["Ni", "4f", "1/3", "2/3", 0.596], ["Zr", "2c", "1/3", "2/3", 0.25], ["Sb", "2a", 0, 0, 0]], "relaxed_in": "r²SCAN", "starting_structure": "a calculated one from the Open Quantum Materials Database"}, "values": {"unscreened_plasma_energy_of_free_electrons_eV": 3.15, "least_unscreened_plasma_energy_over_polarisations_eV": 1.85, "polarisation_of_plasmon_and_onset": "across c", "lowest_plasmon_eV": 15.42, "interband_onset_eV": null, "reflectance_percent": {"450 nm": 48, "550 nm": 45, "633 nm": 47, "650 nm": 48}, "permittivity_at_633_nm": {"ε1": 8.0, "ε2": 18}, "dip_in_reflectance": {"wavelength_nm": 510, "reflectance_percent": 44}, "interband_ε2": {"0.5 eV": 11, "0.75 eV": 16, "1 eV": 32, "1.25 eV": 21, "1.5 eV": 20, "2 eV": 18, "3 eV": 17, "5 eV": 12}, "colour_CIELAB": {"L*": 73, "a*": 3, "b*": -2, "C*": 3}, "sunlight_absorbed_by_an_opaque_piece_percent": 50, "daylight_through_a_10_nm_film_percent": 26, "width_of_hyperbolic_range_eV": 0.02, "absorption_of_a_small_sphere_in_water_um2_per_um3": {"400 to 700 nm": 11, "700 to 1350 nm": 4.6}, "mean_interband_ε2_from_800_to_2500_nm": 21}, "ground_state": {"method": "r²SCAN", "program": "dft", "energy_above_hull_meV_per_atom": 30, "magnetic_order": "none"}, "notes_on_the_results": {"notes": ["The DFT code found the electrons' ground state again for the spectrum, with its own PAW datasets, at the structure that an earlier build had relaxed. The spectrum's ε₁ includes, at each photon energy, the part from the empty bands above those that are summed, and from the atoms' cores where their datasets allow that.", "The free electrons' plasma energy is 3.15 eV (3.6 across c and 1.9 along c). The plasmon is given for light polarised across c, where the crystal conducts best. That polarisation's ε₁ first rises through zero at 0.60 eV, but with an ε₂ of 17 that is too damped to count as a plasmon. The lowest zero that is sharp, or has little loss, is the plasmon at 15.42 eV.", "Up to 8 eV, the mean ε₂ of the transitions between bands has a local peak of 38 at 0.9 eV. For light polarised across c, the ε₂ of the transitions between bands is already over 1 at 0.3 eV, the lowest energy that is looked at, so no onset is given. A clear window, in which it stays under 1 just above the plasmon, is looked for only where the plasmon lies under 5 eV.", "The absorption of a small sphere of it in water has no strong, clear peak between 0.5 and 5 eV, but rises to 44 μm² per μm³ by 5 eV. The sphere's plasmon needs ε₁ near −3.5 and a small ε₂.", "From 4.04 eV to 4.54 eV, ε₁ is negative for one polarisation and positive for another, and that is the widest of several such stretches. But to count as hyperbolic it has to be larger in size than ε₂ in both, and no such range is 0.05 eV wide. Within that stretch it comes nearest at 4.24 eV, where ε is 1.4 + 15i across c and −1.2 + 11i along c.", "ε₁ only grazes zero at the plasmon of 15.42 eV, so a small change in ε₁ would remove that crossing. At energies just above the plasmon it stays under 0.01, and it turns negative again at 15.57 eV. Its widest positive stretch after that is from 17.65 eV to the spectrum's end, at 24.00 eV."]}, "run_times": {"this_property": ["r²SCAN single point with independent-particle optics (8 atoms, 726 k-points, 70 empty bands, k·p interpolation between the k-points): 21 s on 16 vCPUs (Intel Xeon)."]}}